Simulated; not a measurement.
{"formula": "WPt6Zn", "space_group": "P4/mmm", "property": "magnetic moments under pressure", "method": {"name": "r²SCAN, from cells of slightly less and more volume with the shape and atoms relaxed, at 0 K", "program": "dft", "known_error": "In our tests of r²SCAN on three strongly magnetic metals, the net moment's fall with pressure was within 12% of the measured one in two of them, but three times too small in YFe₂, and in 29 crystals whose d ln m/d ln V was 1 or more, another meta-GGA found no magnetic order in half, and typically differed by a factor of two in the rest."}, "notes": ["The values leave out spin–orbit coupling."], "caution": "The crystal's structure or ground state is in some doubt; see the notes after the results.", "structure": {"cell": {"a": 3.932, "c": 7.784}, "sites": [["W", "1a", 0, 0, 0], ["Pt", "1c", 0.5, 0.5, 0], ["Pt", "1d", 0.5, 0.5, 0.5], ["Pt", "4i", 0, 0.5, 0.2446], ["Zn", "1b", 0, 0, 0.5]], "relaxed_in": "r²SCAN", "starting_structure": "a calculated one from the Open Quantum Materials Database"}, "values": {"log_moment_slope_with_log_volume": null, "hydrostatic_bulk_modulus_GPa": 259}, "ground_state": {"method": "r²SCAN", "program": "dft", "energy_above_hull_meV_per_atom": 0, "magnetic_order": "antiferromagnetic", "kind_of_order_is_decided_in_this_method": false}, "notes_on_the_results": {"notes": ["With 2% less and more volume (steps of 0.02 in ln V), and the shape and atoms relaxed, in the same magnetic order, the pressure changes by +5.47 and −4.90 GPa, which is a bulk modulus of 259 GPa. Each 1% of volume changes a by 0.32% and c by 0.35%.", "The moments are too weak for a slope, at 0.031 μB per atom. From the squeezed cell to the stretched one, the integral of the spin density's size is 0.029, 0.031 and 0.032 μB per atom.", "The remaining notes are on the crystal's structure and ground state.", "The magnetic order is undecided, since the lowest states are too close to rank with confidence. DFT often gives a metal weak moments that the real one lacks, so this one's may not be real.", "Spin–orbit coupling takes the ground state's largest spin moment from 0.18 to 0.03 μB."]}, "run_times": {"this_property": ["r²SCAN relaxation in a fixed cell, 5 runs (16 atoms, 392 k-points, spin-polarised): from 27 s (1 step) to 70 s (3 steps) on 16 vCPUs (AMD EPYC), summing to 4.2 min."]}}